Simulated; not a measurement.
{"formula": "GeSeS", "space_group": "P2_1/c", "property": "Seebeck coefficient against doping and temperature", "of": {"carriers": "holes"}, "method": {"name": "Boltzmann equation at a constant relaxation time, on r²SCAN's bands with spin–orbit coupling and without rVV10", "program": "The DFT code and BoltzTraP2 26.3.1", "known_error": "In our only tests with gaps over 1 eV in r²SCAN, on three oxides and TiCoSb, whose gaps reach 2.2 eV, it fell short of all 14 measured coefficients, typically by a third. Our checks add no k-points between the lines that a note describes, so a value can occasionally be off by several times what they show, above all where many bands cross near an edge, as in a supercell."}, "notes": ["Each mass is that of one parabolic band with as many holes and the same conductivity or Seebeck coefficient.", "The values without an axis are for grains of all orientations side by side. In so low a symmetry the axes are the conductivity's principal ones, which are found anew at each doping and temperature.", "While one sign of carrier conducts, the coefficient depends on how the relaxation time changes with energy, and not on its length. The second set of values has scattering in proportion to the density of states, which in doped crystals missed measurements by more, nearly always falling short, and sometimes had the wrong sign.", "Doping only moves the Fermi level in the static crystal's bands, which is crude at 10²¹ per cm³. Phonon drag and polarons are left out, and whether the crystal can be so doped or so heated isn't calculated.", "The remaining notes are on the crystal's structure and ground state.", "The gap in r²SCAN+rVV10 is typically 20 to 30% too narrow, by our tests."], "caution": "Some of these results are doubtful; see the notes after them.", "values": {"net_doping_per_cm3": [1e+18, 1e+19, 1e+20, 1e+21], "seebeck_coefficient_microvolt_per_K": {"300 K": [556, 365, 223, 125], "600 K": [741, 543, 351, 176], "900 K": [792, 593, 396, 203]}, "seebeck_coefficient_with_scattering_by_density_of_states_microvolt_per_K": {"300 K": [428, 233, 65, 8], "600 K": [584, 386, 196, 59], "900 K": [672, 474, 280, 112]}, "seebeck_coefficient_by_axis_microvolt_per_K": {"best conducting": {"300 K": [527, 337, 197, null], "600 K": [723, 526, 335, 187], "900 K": [802, 604, 406, 209]}, "second": {"300 K": [598, 408, 260, null], "600 K": [765, 567, 372, 167], "900 K": [783, 585, 388, 198]}, "third": {"300 K": [571, 379, 223, 121], "600 K": [731, 533, 340, 168], "900 K": [785, 587, 390, 200]}}, "conductivity_over_relaxation_time_1e18_per_ohm_m_s": {"300 K": [0.028, 0.27, 2.3, 17], "600 K": [0.017, 0.17, 1.6, 14], "900 K": [0.012, 0.12, 1.2, 11]}, "conductivity_over_relaxation_time_by_axis_1e18_per_ohm_m_s": {"best conducting": {"300 K": [0.044, 0.42, 3.4, 21], "600 K": [0.021, 0.21, 2.0, 18], "900 K": [0.016, 0.16, 1.6, 14]}, "second": {"300 K": [0.024, 0.24, 2.3, 21], "600 K": [0.019, 0.19, 1.9, 16], "900 K": [0.015, 0.15, 1.5, 13]}, "third": {"300 K": [0.015, 0.15, 1.3, 8.7], "600 K": [0.009, 0.09, 0.87, 7.0], "900 K": [0.0064, 0.064, 0.63, 5.6]}}, "undoped_seebeck_coefficient_microvolt_per_K": {"900 K": -528}, "undoped_seebeck_coefficient_with_scattering_by_density_of_states_microvolt_per_K": {"900 K": -914}, "undoped_seebeck_coefficient_by_axis_microvolt_per_K": {"best conducting": {"900 K": -954}, "second": {"900 K": -221}, "third": {"900 K": -163}}, "undoped_conductivity_over_relaxation_time_1e18_per_ohm_m_s": {"900 K": 5.3e-05}, "undoped_conductivity_over_relaxation_time_by_axis_1e18_per_ohm_m_s": {"best conducting": {"900 K": 7e-05}, "second": {"900 K": 4.7e-05}, "third": {"900 K": 4.2e-05}}, "undoped_carriers_of_each_sign_per_cm3": {"900 K": 1200000000000000.0}, "fermi_level_below_the_valence_band_top_eV": {"300 K": [-0.09, -0.03, 0.04, 0.13], "600 K": [-0.28, -0.16, -0.04, 0.09], "900 K": [-0.51, -0.33, -0.15, 0.04]}, "conductivity_mass_in_electron_masses": {"300 K": [1.0, 1.0, 1.2, 1.6], "600 K": [1.7, 1.7, 1.8, 2.1], "900 K": [2.3, 2.3, 2.3, 2.6]}, "seebeck_mass_in_electron_masses": {"300 K": [1.6, 1.7, 2.5, 4.8], "600 K": [3.4, 3.4, 3.5, 3.9], "900 K": [3.4, 3.4, 3.4, 3.3]}, "highest_power_factor_over_relaxation_time_1e10_W_per_m_K2_s": {"300 K": 27, "600 K": 42, "900 K": 45}, "doping_at_that_power_factor_per_cm3": {"300 K": 1e+21, "600 K": 1e+21, "900 K": 1e+21}, "seebeck_coefficient_at_that_power_factor_microvolt_per_K": {"300 K": 127, "600 K": 176, "900 K": 203}, "gap_of_these_bands_eV": 1.96}, "structure": {"cell": {"a": 6.207, "b": 8.434, "c": 5.989, "beta": 99.86}, "sites": [["Ge", "4e", 0.1269, 0.1388, 0.1275], ["Se", "4e", 0.2529, 0.6076, 0.5073], ["S", "4e", 0.2533, 0.1385, 0.4985]], "relaxed_in": "r²SCAN+rVV10", "starting_structure": "a calculated one, made by putting other elements into a structure from the Materials Project or the Crystallography Open Database and relaxing it with the learned potential PET-OMat"}, "ground_state": {"method": "r²SCAN+rVV10", "program": "dft", "energy_above_hull_meV_per_atom": 7, "magnetic_order": "none"}, "notes_on_the_results": {"notes": ["The bands have a gap of 1.96 eV, against a gap of 1.98 eV without spin–orbit coupling.", "Within 0.3 eV of their top, the valence bands have maxima at Γ (one valley), at a point near k = (0.4, 0.4, 0.33) (4 valleys, 0.09 eV lower) and at Γ (one valley, 0.10 eV lower). Here k is in the reciprocal axes of the conventional cell. Valleys with a barrier of under 15 meV between them count as one. Where two bands cross, the interpolation can make the crossing look like a valley.", "The sums count the calculated bands' states within 1.2 eV of the band edges, with BoltzTraP2's limit on the Fermi function's argument (fd._FD_XMAX) set to 60. For the second set, our script finds the mean squared velocity at each energy in bins of 0.005 meV, on up to eight randomly shifted k-meshes.", "BoltzTraP2 interpolated the bands from 948 k-points that symmetry leaves distinct, and misses further points near the edges by about 1 meV. The crystal's lattice planes lie up to 8.4 Å apart, so each k-point near a band edge was put on a line of 12 across the zone, at right angles to those planes. As a check, the sums were repeated with lines of half as many, and with a Fourier series that is smoother from one line to the next, each time with other random shifts. That changes the given tables of Seebeck coefficients and conductivities by 3% or less, with a coefficient's size taken as at least 86 μV/K and at most 500. Any that it changes by over 5%, or doesn't give, is null, as is an axis's coefficient wherever its conductivity is. So is any mass or power factor that rests on one, or itself changes by over 10%, or whose best doping isn't settled.", "The undoped values hang on the gap, and the coefficient above all on the assumption that electrons and holes have the same relaxation time. At 900 K they hold only for a perfect crystal, since a real one's defects can outnumber so few carriers. At 300 and 600 K so few carriers cross the gap that they aren't given.", "The highest power factor is sought among the dopings of 10¹⁷ to 10²¹ per cm³ that give the coefficient the carriers' own sign, and leave the Fermi level within 0.5 eV of the gap. At 600 and 900 K it is still rising at one of those limits."]}, "run_times": {"this_property": ["r²SCAN single point, 2 runs (12 atoms): 9 s (36 k-points) and 17 s (126 k-points) on 4 vCPUs (AMD EPYC).", "r²SCAN single point with band energies, 2 runs (12 atoms, 36 k-points): 8 s (bands at 56 k-points) and 12 s (bands at 95 k-points) on 16 vCPUs (AMD EPYC).", "r²SCAN single point with band energies, 2 runs (12 atoms, 36 k-points): 13 s (bands at 30 k-points) and 16 s (bands at 10 k-points) on 4 vCPUs (AMD EPYC).", "r²SCAN+SOC single point with band energies, 6 runs (12 atoms, 36 k-points): from 25 s (bands at 44 k-points) to 2.3 min (bands at 205 k-points) on 16 vCPUs, summing to 8.8 min.", "BoltzTraP2, band interpolation and Boltzmann transport, 3 runs (12 atoms, 11 bands): from 17 s to 22 s (both of those: 948 irreducible k-points) on 4 vCPUs (AMD EPYC), summing to 58 s.", "BoltzTraP2, band interpolation and search for valleys (12 atoms, 11 bands, 338 irreducible k-points): 4 s on 4 vCPUs (Intel Xeon).", "Together these used 2.6 vCPU-hours."]}}